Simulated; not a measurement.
{"formula": "Ni7RhPt2", "space_group": "P-1", "property": "Bader charges", "method": {"name": "r²SCAN, with Bader's analysis of the density", "program": "our DFT code", "known_error": "In our tests on over 100 crystals, our DFT code's and VASP's mean charges of an element differed by 0.01 e in the median, and by about 0.3 e at most, in perchlorates, where our DFT code's match a calculation with all the electrons."}, "notes": ["Sites are numbered by element in the order of the structure's list, and are given only where an element's atoms differ by 0.05 e or more.", "A Bader charge is not an oxidation state: in a salt it's usually smaller, and in an alloy it also counts how the atoms share the space.", "Our own script averages the atoms' charges, and gives any maximum of the density on a bond between two like atoms of a non-metal or metalloid to those atoms.", "Electrons between the atoms, as in an electride, count as an atom's unless the density has a maximum there.", "The values leave out spin–orbit coupling.", "The remaining notes are on the crystal's structure and ground state.", "r²SCAN can give a metal moments that are too large, or that the real one lacks, and can choose the wrong order."], "structure": {"cell": {"a": 4.426, "b": 4.499, "c": 6.8, "alpha": 103.05, "beta": 108.51, "gamma": 99.57}, "sites": [["Ni", "1a", 0, 0, 0], ["Ni", "2i", 0.1953, 0.5877, 0.1924], ["Ni", "2i", 0.4001, 0.2042, 0.3966], ["Ni", "2i", 0.4014, 0.703, 0.9016], ["Rh", "1g", 0, 0.5, 0.5], ["Pt", "2i", 0.212, 0.1083, 0.7119]], "relaxed_in": "r²SCAN", "starting_structure": "a calculated one from the Alexandria database"}, "values": {"mean_charges_e": {"Ni": 0.19, "Rh": -0.13, "Pt": -0.6}, "charges_of_unlike_sites_e": {"Ni1": 0.18, "Ni2": 0.19, "Ni3": 0.23, "Ni4": 0.15}, "mean_basin_volumes_Å3": {"Ni": 10.6, "Rh": 13.9, "Pt": 16.3}}, "ground_state": {"method": "r²SCAN", "program": "our DFT code", "energy_above_hull_meV_per_atom": 23, "magnetic_order": "ferromagnetic"}, "run_times": {"this_property": ["Our DFT code, r²SCAN single point with Bader charges (10 atoms, 847 k-points, spin-polarised): 4.0 min on 16 vCPUs (AMD EPYC)."]}}